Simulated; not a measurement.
{"formula": "LuIr2", "space_group": "Fd-3m", "property": "relaxed structure and ground state", "method": {"name": "BLYP", "program": "dft", "in_general": "The crystal is relaxed with density functional theory in a plane-wave PAW code, using BLYP, a GGA functional, with spin. DFT starts from a learned potential's guess (PET-MAD or PET-OMat) where that lies near the starting structure, and from the starting structure too where the guess goes far. A few collinear magnetic orders are tried wherever a moment survives, and the relaxation keeps the starting symmetry unless such an order lowers it. All this is at 0 K, for perfectly ordered crystals, without zero-point energy, spin–orbit coupling, a Hubbard U or long-range dispersion forces."}, "structure": {"origin_choice": 2, "cell": {"a": 7.624}, "sites": [["Lu", "8a", 0.125, 0.125, 0.125], ["Ir", "16d", 0.5, 0.5, 0.5]], "relaxed_in": "BLYP", "starting_structure": "a measured one from the Crystallography Open Database", "before_relaxation": {"space_group": "Fd-3m", "origin_choice": 2, "cell": {"a": 7.453}, "sites": [["Lu", "8a", 0.125, 0.125, 0.125], ["Ir", "16d", 0.5, 0.5, 0.5]]}}, "values": {"volume_Å3_per_atom": 18.46, "density_g_per_cm3": 16.77, "formation_energy_eV_per_atom": -0.878, "band_gap_eV": 0.0, "magnetic_order": "none"}, "measured": ["Measured at an unlisted temperature: a = 7.453 Å (Takano et al., Solid State Communications 61, 611, 1987; COD 1522985). The relaxed volume is 7.0% larger."], "notes_on_the_results": {"notes": ["Relaxed LuIr₂: space group Fd-3m, 6 atoms in the primitive cell, 18.46 Å³ per atom, 16.77 g/cm³", "Neighbours: Lu has 12 Ir at 3.16 Å and 4 Lu at 3.30 Å. Ir has 6 Ir at 2.70 Å and 6 Lu at 3.16 Å [icosahedron].", "Formation energy: −0.878 eV per atom, from hcp Lu (space group P6_3/mmc) and fcc Ir (space group Fm-3m).", "Magnetism: no moments. No lower state came from starting with parallel spins.", "Band gap (BLYP): none, so it is a metal. The density of states at the Fermi level, averaged over about 0.1 eV, is 0.58 per eV per atom."]}, "run_times": {"this_calculation": ["BLYP single point, 5 runs (6 atoms): from 2 s (7×7×7 k-mesh, light settings) to 4 s (7×7×7 k-mesh, spin-polarised, light settings) on 4 vCPUs (AMD EPYC), summing to 16 s.", "BLYP relaxation (6 atoms, 7×7×7 k-mesh, 5 steps): 4 s on 4 vCPUs (AMD EPYC).", "BLYP single point with band energies (6 atoms, 432 k-points, bands at 72 k-points): 5 s on 4 vCPUs (AMD EPYC).", "Together these used 1.7 vCPU-minutes."]}}